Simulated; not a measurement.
{"formula": "BaZrO3", "space_group": "Pm-3m", "property": "surface energy and band edges", "of": {"face": "(1 1 0)", "termination": "half a plane of O, with BaZrO at 1.49 Å beneath it as cut"}, "method": {"name": "r²SCAN on a slab, with HSE06 for the band edges that are marked so", "program": "dft", "known_error": "In our tests on ten faces, ionisation energies were on average 0.4 eV off in HSE06 and 0.8 in r²SCAN, and up to 1.1 and 1.7 too low (MgO), and seven faces' affinities 0.3 and 0.4 eV off on average, and up to 0.9 and 1.2; the surface energy is untested."}, "notes": ["The cut leaves half of one plane on each side, and a face that ends in a whole plane can have very different values.", "The cut breaks 24.0 Ba–O (2.97 Å) and 8.0 Zr–O (2.10 Å) bonds per nm², for the two new faces together.", "The slab is bare and stoichiometric. A learned potential (PET-OMat) chose its cut and starting positions, from which r²SCAN relaxed it, with its middle held. A reconstruction may have been missed.", "The remaining notes are on the crystal's structure and ground state.", "The gap in r²SCAN is typically 20 to 30% too narrow, by our tests."], "structure": {"cell": {"a": 4.205}, "sites": [["Ba", "1a", 0, 0, 0], ["Zr", "1b", 0.5, 0.5, 0.5], ["O", "3c", 0, 0.5, 0.5]], "relaxed_in": "r²SCAN", "starting_structure": "a measured one from the Crystallography Open Database", "slab": {"atoms": 70, "thickness_A": 20.8, "surface_cell": {"a": 5.95, "b": 8.41, "gamma": 90.0}}}, "values": {"surface_energy_J_per_m2": 1.35, "ionisation_energy_eV": 6.25, "electron_affinity_eV": 2.52, "ionisation_energy_hse06_eV": 6.94, "electron_affinity_hse06_eV": 2.25, "gap_at_face_eV": 3.73, "tensile_surface_stress_averaged_over_directions_N_per_m": 0.1, "outer_atoms_move_out_from_slab_middle_A": {"O": -0.44}}, "ground_state": {"method": "r²SCAN", "program": "dft", "energy_above_hull_meV_per_atom": 0, "magnetic_order": "none"}, "run_times": {"this_property": ["The learned potential PET-OMat, first guess at the structure, which DFT may not use (5 atoms): 9 s on 4 vCPUs (AMD EPYC).", "The learned potential PET-OMat, screening and relaxations of candidate slabs, 3 runs (at most 128 atoms): from 34 s (1 face) to 2.7 min (7 faces) on 16 vCPUs (AMD EPYC), summing to 4.4 min.", "r²SCAN single point, 11 runs: from 1 s (5 atoms, 150 k-points) to 2.6 min (50 atoms, 6 k-points, cell with vacuum) on 4 vCPUs, summing to 8.0 min.", "r²SCAN single point, 7 runs (cell with vacuum): from 36 s (50 atoms, 12 k-points) to 2.3 min (90 atoms, 9 k-points) on 16 vCPUs, summing to 7.3 min.", "r²SCAN relaxation in a fixed cell (20 atoms, 16 k-points, cell with vacuum, 5 steps): 92 s on 4 vCPUs (Intel Xeon).", "r²SCAN relaxation in a fixed cell, 7 runs (cell with vacuum): from 53 s (30 atoms, 16 k-points, 5 steps) to 9.1 min (90 atoms, 4 k-points, 9 steps) on 16 vCPUs, summing to 32 min.", "r²SCAN single point with band energies, 4 runs (cell with vacuum): from 49 s (30 atoms, 25 k-points, bands at 23 k-points) to 9.4 min (90 atoms, 9 k-points, bands at 14 k-points) on 16 vCPUs, summing to 15 min.", "r²SCAN single point with band energies (5 atoms, 5×5×5 k-mesh, bands at 1 k-point): 4 s on 4 vCPUs (Intel Xeon).", "HSE06 single point with band energies (5 atoms, 5×5×5 k-mesh, bands at 1 k-point): 7 s on 16 vCPUs (Intel Xeon).", "HSE06 single point, 4 runs (cell with vacuum): from 56 s (20 atoms, 9 k-points) to 71 min (60 atoms, 4 k-points) on 16 vCPUs, summing to 88 min.", "Together these used 40 vCPU-hours.", "These runs were for 4 cuts of its faces together."]}}